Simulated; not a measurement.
{"formula": "MgNi2SbO6", "space_group": "R3", "property": "magnetic moments under pressure", "method": {"name": "r²SCAN+U (U = 2.4 eV on Ni), from cells of slightly less and more volume with the shape and atoms relaxed, at 0 K", "program": "dft", "known_error": "In our tests of r²SCAN on three strongly magnetic metals, the net moment's fall with pressure was within 12% of the measured one in two of them, but three times too small in YFe₂, and in 29 crystals whose d ln m/d ln V was 1 or more, another meta-GGA found no magnetic order in half, and typically differed by a factor of two in the rest."}, "notes": ["The values leave out spin–orbit coupling.", "The remaining notes are on the crystal's structure and ground state.", "r²SCAN+U can choose the wrong magnetic order, or give one to a crystal that really has none."], "caution": "The crystal's structure or ground state is in some doubt; see the notes after the results.", "values": {"log_moment_slope_with_log_volume": 0.52, "hydrostatic_bulk_modulus_GPa": 175}, "structure": {"cell": {"a": 5.081, "c": 13.834}, "sites": [["Mg", "3a", 0, 0, 0], ["Ni", "3a", 0, 0, 0.2021], ["Ni", "3a", 0, 0, 0.7067], ["Sb", "3a", 0, 0, 0.5074], ["O", "9b", 0.0045, 0.3096, 0.1082], ["O", "9b", 0.0423, 0.6805, 0.2708]], "relaxed_in": "r²SCAN+U (U = 2.4 eV on Ni)", "starting_structure": "a calculated one from the Alexandria database"}, "ground_state": {"method": "r²SCAN+U", "program": "dft", "energy_above_hull_meV_per_atom": 31, "magnetic_order": "ferromagnetic", "kind_of_order_is_decided_in_this_method": false}, "notes_on_the_results": {"notes": ["With 2% less and more volume (steps of 0.02 in ln V), and the shape and atoms relaxed, in the same magnetic order, the pressure changes by +3.67 and −3.34 GPa, which is a bulk modulus of 175 GPa. Each 1% of volume changes a by 0.30% and c by 0.39%.", "The integral of the spin density's size, which is 0.34 μB per atom, changes by −1.01% when squeezed and by +1.06% when stretched, so d ln m/d ln V is 0.52. The net moment doesn't change.", "The remaining notes are on the crystal's structure and ground state.", "The magnetic order is undecided, since the lowest states are too close to rank with confidence.", "The Ni ions lie on a symmetry axis and, by a rough count from the net moment, may have their d level partly filled, and no run started from a Jahn–Teller distortion that alternates from ion to ion. So r²SCAN+U could have missed a gap that needs such a distortion, or an order of the orbitals or charges.", "The crystal comes out as a metal with its U, which suits insulators: a U favours moments, and an order of charges or orbitals that would open a gap can be missed."]}, "run_times": {"this_property": ["r²SCAN+U relaxation in a fixed cell, 5 runs (10 atoms, 10×10×10 k-mesh, spin-polarised): from 37 s (2 steps) to 58 s (4 steps) on 16 vCPUs (AMD EPYC), summing to 3.7 min."]}}